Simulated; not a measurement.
{"formula": "La2Si2O7", "space_group": "P1", "property": "vacancy", "of": {"defect": "Si vacancy", "site": ["Si", "1a", 0.5766, 0.4371, 0.3561], "charge": 0}, "method": {"name": "r²SCAN supercell, relaxed in a fixed cell", "program": "dft", "known_error": "In 25 pure metals the vacancy's energy was 0.3 eV from the measured one on average and up to 1.1 eV off, and five vacancies other than O's in compounds with a gap were 0.2 to 1.1 eV too low; no alloy or metallic compound was checked, and of magnetic compounds only two oxides, whose O vacancies were 0.3 and 0.9 eV too high."}, "notes": ["Those differ slightly, which adds to the error of any difference between the runs, and can by itself fail a check.", "It is in a supercell of 110 atoms that repeats every 10.1 Å.", "In the compound the chemical potential of Si is at most its element's, and wherever it is lower, the vacancy costs less by as much.", "Only the neutral defect was calculated, though in a crystal with a gap a charged one may cost less.", "An element's sites are numbered in the order in which the structure lists them.", "The remaining notes are on the crystal's structure and ground state.", "The gap in r²SCAN is typically 20 to 30% too narrow, by our tests."], "caution": "Some of these results are doubtful; see the notes after them.", "structure": {"cell": {"a": 6.768, "b": 6.952, "c": 6.988, "alpha": 63.68, "beta": 88.03, "gamma": 88.82}, "sites": [["La", "1a", 0, 0, 0], ["La", "1a", 0.0624, 0.5271, 0.481], ["La", "1a", 0.3081, 0.003, 0.4921], ["La", "1a", 0.5745, 0.4412, 0.8538], ["Si", "1a", 0.1111, 0.4818, 0.9661], ["Si", "1a", 0.4614, 0.8725, 0.0539], ["Si", "1a", 0.5766, 0.4371, 0.3561], ["Si", "1a", 0.8082, 0.0183, 0.497], ["O", "1a", 0.0267, 0.6077, 0.0987], ["O", "1a", 0.2397, 0.6227, 0.7421], ["O", "1a", 0.2565, 0.2794, 0.0967], ["O", "1a", 0.3138, 0.9631, 0.857], ["O", "1a", 0.3205, 0.8202, 0.2652], ["O", "1a", 0.3667, 0.3552, 0.4779], ["O", "1a", 0.5556, 0.6257, 0.107], ["O", "1a", 0.6385, 0.0407, 0.01], ["O", "1a", 0.6437, 0.8488, 0.6441], ["O", "1a", 0.6755, 0.2317, 0.3233], ["O", "1a", 0.7085, 0.5079, 0.4982], ["O", "1a", 0.9316, 0.3906, 0.874], ["O", "1a", 0.9541, 0.9165, 0.3747], ["O", "1a", 0.9636, 0.1155, 0.6073]], "relaxed_in": "r²SCAN", "starting_structure": "a guess, made by putting other elements into another crystal's structure, and relaxing or resizing it with learned potentials"}, "values": {"formation_energy_with_its_atom_put_in_its_element_eV": 11.46, "the_same_with_no_atom_moved_eV": 15.47, "element_as": "Si (space group Fd-3m)", "change_of_net_moment_muB": 2.0}, "ground_state": {"method": "r²SCAN", "program": "dft", "energy_above_hull_meV_per_atom": 18, "magnetic_order": "none"}, "notes_on_the_results": {"notes": ["Of the sites that DFT relaxed, the cheapest is Si3.", "Relaxing moves the nearest atoms: 4 O by between 0.49 Å inwards and 0.37 Å outwards. That counts only the distance from the site, and the whole move is up to 1.04 Å. The distances that shorten by 0.4 Å or more, to under 3.6 Å, are 1 La–O from 3.04 to 2.54 Å, 1 O–O from 2.60 to 1.23 Å, 1 La–O from 3.85 to 2.74 Å, 1 La–O from 3.30 to 2.77 Å, 1 La–Si from 3.74 to 3.27 Å, 2 La–O from 3.98 to 3.36 Å and 5 more, which may include new bonds. One further O atom moves by 0.6 Å.", "The crystal's gap in r²SCAN is 4.99 eV, and the vacancy leaves 2.0 empty states in it, about 1.3 eV above the valence band. Its filled levels lie up to about 0.2 eV above the valence band.", "Many real oxides, nitrides and halides trap a hole on one or two anions beside a cation's vacancy, and a functional without exact exchange tends to spread it. So such a vacancy's empty levels may lie much deeper in the gap, and nothing here shows that it is a shallow acceptor.", "A learned potential (PET-OMat) gave DFT its first guesses, and found no other low minimum by pushing the atoms around this vacancy. 18 further starting structures for DFT, on three of the sites, had a new bond or two between the vacancy's anions. Those gave no clearly lower form. Each guess in which two O had paired was also relaxed with spin on them from its first step. That gave the lowest form. Such a search can miss a still lower form. Also relaxed: Si2 from its first guess, 0.23 eV higher (its largest move is O's 1.10 Å, its shortest new contact is O–O at 1.42 Å and its highest filled level lies about 1.1 eV above the valence band); Si4 from a starting structure with spin from the first step on a guess's pair of O, 0.46 eV higher (its largest move is O's 1.14 Å, its shortest new contact is O–O at 1.22 Å and its highest filled level lies about 0.3 eV above the valence band); Si3 from its first guess, 0.59 eV higher (its largest move is O's 1.28 Å, its shortest new contact is O–O at 1.40 Å and its highest filled level lies about 0.8 eV above the valence band); Si2 from a starting structure with spin from the first step on a guess's pair of O, 0.61 eV higher; Si3 from a starting structure with bonded anions, 0.68 eV higher; Si4 from its first guess, 0.93 eV higher; Si4 from a starting structure with bonded anions, 1.32 eV higher; Si2 from a starting structure with bonded anions, 1.56 eV higher; Si2 from a starting structure with bonded anions, 1.72 eV higher; Si3 from a starting structure with bonded anions, 1.75 eV higher; Si2 from a starting structure with bonded anions, 2.10 eV higher; Si4 from a starting structure with bonded anions, 2.30 eV higher; and 3 more. Part of that comparison is only on the relaxation's coarser k-points. A further site was relaxed only with that potential, which puts Si1 higher, though it can misrank them.", "The remaining notes are on the crystal's structure and ground state.", "The crystal lies 18 meV per atom above another structure of this formula, in space group P4_1."]}, "run_times": {"this_property": ["The learned potential PET-OMat, relaxations of a supercell with a vacancy (109 atoms, 4 defect positions): 3.6 min on 16 vCPUs (AMD EPYC).", "r²SCAN relaxation in a fixed cell, 29 runs (6 k-points): from 90 s (109 atoms, 11 steps) to 4.7 min (109 atoms, spin-polarised, 12 steps) on 16 vCPUs, summing to 72 min.", "r²SCAN single point, 52 runs: from 13 s (22 atoms, 60 k-points) to 88 s (109 atoms, 12 k-points, spin-polarised) on 16 vCPUs, summing to 54 min.", "r²SCAN single point, 5 runs: from 21 s (22 atoms, 30 k-points) to 8.1 min (109 atoms, 6 k-points, spin-polarised) on 4 vCPUs, summing to 25 min.", "r²SCAN single point (109 atoms, 6 k-points, spin-polarised): 3.9 min on 16 vCPUs (Intel Xeon).", "Together these used 37 vCPU-hours.", "Its runs, timed or not, include those on the perfect crystal, but not any shared ones behind its element's energy."]}}